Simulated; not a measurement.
{"film": "amorphous InGaZnO₄ of low density (5.24 g/cm³)", "defect": "an oxygen vacancy", "method": "Plane-wave PAW DFT in VASP 6.6.1, with the potentials In_d, Ga_d_GW, Zn, O and H, at 450 eV, in a periodic amorphous cell of about 72 metal atoms, made self-consistent at the one k-point (¼, ¼, ¼). Each run begins with a rough one in PBEsol, which in a charged cell gives a BRMIX warning, as it starts from neutral atoms. Every run is a single point at a structure that r²SCAN relaxed in our DFT code, in a cell that a learned potential had quenched. A defect's structure is a minimum from a search about one site. It needn't be the lowest there, nor its charge the stable one. The cell has one defect for about 100 O, and a uniform background cancels any charge. Its O are matched to the perfect film's by the least movement, which also names any vacant site, and a distance from the defect is from the nearest of that site and its H. The O K edge is the absorption of X-rays by one O's 1s electron, in the dipole approximation, as the mean of three polarisations. The cell is made self-consistent, without spin, with a whole 1s electron or half of one taken from that O and from the cell, in the meta-GGA r²SCAN or LAK. With that density held, the empty levels are found at four special k-points. A line's energy is its level, plus the cost in total energy of the whole hole in the same functional, plus one constant for each method, which puts crystalline ZnO's highest peak at 537.6 eV, the median of seven published spectra, which span 1.1 eV. Lines are Gaussians, 1 eV wide at half height, and there are no vibrations or excitations of a second electron. Everything is for 528 to 548 eV. The edge is where the cross-section first reaches 0.25 Mb, the mean energy is weighted by it, and a peak is a maximum that stands out by 3% of the highest. An initial-state shift is the depth of r²SCAN's 1s level with no hole, less the mean in the perfect cell. For that, the levels of the half of the atoms that lie furthest from the defect are aligned with the perfect cell's. The O is the hydroxyl's, or at a vacancy the one within 4 Å whose level the vacancy changes most, up or down. It's compared with the O at the same site of the perfect film. A film's spectrum would be the mean over all its O. The initial-state shifts aren't corrected for the charged defect's periodic images or background. In, Ga and Zn count as bonded to O within 2.65, 2.35 and 2.5 Å, and to H within 2.45, 2.2 and 2.25, and H to O within 1.3.", "film's_making": "The film is modelled by 8 cubic, periodic and stoichiometric cells of 168 atoms, with no surface and no hydrogen of their own. A learned potential cooled each from a melt, at 10 K/ps from 1,900 to 700 K, in a swollen box that it then released, which left it less dense, with wider voids. r²SCAN relaxed the cells to zero pressure, though a cube keeps a shear stress of about 1 GPa, and aged them: it put a vacancy (neutral, and +2) or a proton at each O, or a hydride beside each metal atom, relaxed, undid that and relaxed again, and kept any form that was over 0.04 eV lower with no O–O or metal–metal bond. A wider search can still find lower ones. A sputtered or ALD film isn't made so, and its structure may differ.", "known_errors": "At three sites in r²SCAN with a whole hole, a 3×3×3 mesh in place of the four k-points changed the cross-section by 1% on average, and moved the edge and peaks by at most 0.1 eV, though a faint peak can come or go. No larger cell was tried, and no second code has repeated a spectrum.", "lab_check": "Six measured peaks of crystalline β-Ga₂O₃, In₂O₃ and Mg(OH)₂ were compared with our nearest ones. On the scale that we had fixed beforehand, from the highest peaks of ZnO and MgO, r²SCAN's with a whole hole were 1.0 eV off on average, or 30% of the peaks' spacing, which misses our bar of 15%. That matched different peaks of MgO, so after seeing the spectra we set the scale here on ZnO alone. On it the miss is 0.5 eV (15%) with a whole hole in either functional, which is no fresh test. Half a hole does as well on the oxides, but gives no separate first peak in the hydroxide. The heights weren't checked, and we found no measured spectrum of a film like these or of a defect.", "series": "O K edges: oxygen vacancies in amorphous InGaZnO₄ of low density (5.24 g/cm³)", "cell": {"name": "cell 3, site 79", "atoms_with_no_defect": "In24 Ga24 Zn24 O96", "side_Å": 13.47, "film's_density_g/cm³": 5.24}, "charge": "+2", "metals_about_the_vacant_site_in_the_perfect_film": "In3Zn", "atoms_within_4_Å_of_the_defect_or_described_below,_by_their_numbers_in_this_cell,_xyz_in_Å": "the vacant site: 0.00 0.00 0.00; O 146: -1.71 0.18 -0.97; In 1: -1.25 -1.77 -1.01; In 22: -1.92 1.77 0.45; O 80: 2.01 1.75 -0.14; Zn 69: 1.66 1.04 -1.94; O 128: 0.35 -2.78 -0.26; O 78: 2.35 -0.83 -1.61; O 153: -0.48 2.48 1.75; In 11: 2.67 0.71 1.54; O 154: -0.84 2.90 -0.97; Zn 52: 0.59 3.21 0.34; In 21: 2.41 -2.35 -0.25; In 6: -1.73 1.39 -2.62; O 108: 2.84 -1.33 1.53; O 97: 0.24 1.37 -3.23; O 121: -3.12 0.53 1.54; O 75: -2.74 -2.43 0.31; Zn 56: -0.33 1.70 3.46; O 90: 1.77 1.20 3.35", "about_this_form": ["The film doesn't go back once this defect is undone, so its changes include a lasting rearrangement."], "O": "atom 90", "is": "the most changed O within 4 Å", "neighbours_(and_how_many_O_each_metal_has)": "Zn at 1.90 Å (4 O), In at 2.08 Å (4 O), Zn at 2.16 Å (4 O), In at 2.23 Å (5 O)", "from_the_defect_Å": 3.98, "in_the_perfect_film": "Zn at 1.89 Å (4 O), In at 2.02 Å (5 O), In at 2.09 Å (5 O)", "moved_from_there_Å": 0.33, "initial-state_shift_in_r²SCAN_eV": 0.19, "of_which_the_change_from_the_perfect_film_eV": 0.62, "absorption_in_the_perfect_film": {"cross-section_in_Mb_at_every_0.5_eV_from_528_eV": {"r²SCAN, whole hole": "0.00 0.00 0.00 0.01 0.04 0.12 0.21 0.33 0.51 0.72 0.83 0.80 0.75 0.64 0.54 0.52 0.55 0.67 0.85 0.93 0.84 0.66 0.53 0.46 0.45 0.44 0.40 0.40 0.45 0.46 0.40 0.35 0.36 0.37 0.35 0.34 0.35 0.40 0.43 0.41 0.38", "r²SCAN, half a hole": "0.00 0.00 0.00 0.02 0.08 0.15 0.25 0.38 0.51 0.70 0.88 0.88 0.77 0.72 0.67 0.58 0.61 0.75 0.92 1.06 1.06 0.86 0.69 0.62 0.59 0.52 0.49 0.52 0.57 0.53 0.47 0.46 0.45 0.41 0.39 0.39 0.43 0.47 0.47 0.44 0.42", "LAK, whole hole": "0.00 0.00 0.00 0.01 0.06 0.13 0.22 0.35 0.53 0.72 0.83 0.82 0.71 0.56 0.52 0.55 0.60 0.74 0.87 0.84 0.72 0.58 0.46 0.41 0.41 0.41 0.38 0.41 0.46 0.44 0.37 0.35 0.36 0.37 0.36 0.35 0.37 0.41 0.42 0.39 0.36"}, "peaks_in_eV_(and_Mb)": {"r²SCAN, whole hole": "533.0 (0.83), 537.5 (0.93), 542.3 (0.47), 547.0 (0.43)", "r²SCAN, half a hole": "533.2 (0.90), 537.7 (1.09), 542.0 (0.57), 546.7 (0.47)", "LAK, whole hole": "533.1 (0.83), 537.1 (0.88), 542.1 (0.47), 546.8 (0.42)"}, "edge_eV": {"r²SCAN, whole hole": 531.2, "r²SCAN, half a hole": 530.98, "LAK, whole hole": 531.13}, "mean_energy_eV": {"r²SCAN, whole hole": 538.46, "r²SCAN, half a hole": 538.57, "LAK, whole hole": 538.41}}, "absorption_with_the_defect": {"cross-section_in_Mb_at_every_0.5_eV_from_528_eV": {"r²SCAN, whole hole": "0.00 0.00 0.00 0.00 0.01 0.06 0.16 0.25 0.43 0.64 0.85 0.95 0.91 0.81 0.76 0.76 0.77 0.76 0.79 0.77 0.67 0.60 0.59 0.60 0.53 0.47 0.43 0.40 0.36 0.30 0.30 0.33 0.34 0.35 0.31 0.28 0.31 0.37 0.41 0.44 0.43", "r²SCAN, half a hole": "0.00 0.00 0.00 0.00 0.03 0.09 0.18 0.31 0.45 0.60 0.79 0.91 0.93 0.87 0.88 0.91 0.91 0.98 1.00 0.90 0.79 0.76 0.80 0.76 0.67 0.63 0.59 0.52 0.42 0.38 0.39 0.41 0.41 0.37 0.32 0.34 0.38 0.43 0.47 0.48 0.45", "LAK, whole hole": "0.00 0.00 0.00 0.00 0.02 0.09 0.17 0.27 0.47 0.69 0.90 0.96 0.84 0.73 0.72 0.73 0.74 0.75 0.78 0.73 0.62 0.57 0.57 0.55 0.48 0.45 0.42 0.39 0.35 0.30 0.31 0.31 0.33 0.33 0.30 0.29 0.32 0.37 0.41 0.43 0.41"}, "peaks_in_eV_(and_Mb)": {"r²SCAN, whole hole": "533.5 (0.95), 537.1 (0.79), 544.3 (0.35)", "r²SCAN, half a hole": "533.8 (0.94), 536.8 (1.00), 539.0 (0.80), 547.3 (0.48)", "LAK, whole hole": "533.3 (0.97), 537.0 (0.78), 544.3 (0.34)"}, "edge_eV": {"r²SCAN, whole hole": 531.51, "r²SCAN, half a hole": 531.29, "LAK, whole hole": 531.44}, "mean_energy_eV": {"r²SCAN, whole hole": 538.26, "r²SCAN, half a hole": 538.44, "LAK, whole hole": 538.21}}, "change_from_the_perfect_film_eV": {"edge": {"r²SCAN, whole hole": 0.31, "r²SCAN, half a hole": 0.31, "LAK, whole hole": 0.3}, "mean energy": {"r²SCAN, whole hole": -0.2, "r²SCAN, half a hole": -0.13, "LAK, whole hole": -0.2}}, "run_times": ["r²SCAN ground state, with core levels and field gradients, in VASP, 2 runs (167 to 168 atoms): 658 to 925 s each on 16 vCPUs (AMD EPYC, Intel Xeon).", "r²SCAN single point with a core hole, and its absorption at that density, in VASP, 2 runs (167 to 168 atoms): 1,951 to 2,064 s each on 16 vCPUs (AMD EPYC, Intel Xeon).", "r²SCAN single point with half a core hole, and its absorption at that density, in VASP, 2 runs (167 to 168 atoms): 2,546 to 3,074 s each on 16 vCPUs (AMD EPYC).", "LAK single point with a core hole, and its absorption at that density, in VASP, 2 runs (167 to 168 atoms): 2,469 to 3,060 s each on 16 vCPUs (AMD EPYC).", "LAK ground state, with core levels and field gradients, in VASP, 2 runs (167 to 168 atoms): 797 to 799 s each on 16 vCPUs (AMD EPYC)."]}